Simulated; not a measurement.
{"formula": "CsDyCdSe3", "space_group": "Cmcm", "property": "relaxed structure and ground state", "method": {"name": "optB88-vdW", "program": "VASP 6.6.1", "in_general": "The crystal is relaxed with density functional theory in VASP, a plane-wave PAW code, using optB88-vdW, a nonlocal van der Waals functional, with spin. DFT starts from a learned potential's guess (PET-MAD or PET-OMat) where that lies near the starting structure, and from the starting structure too where the guess goes far. A few collinear magnetic orders are tried wherever a moment survives, and the relaxation keeps the starting symmetry unless such an order lowers it. All this is at 0 K, for perfectly ordered crystals, without zero-point energy, spin–orbit coupling or a Hubbard U. VASP gives the energies, forces and stresses, and our own optimiser moves the atoms and the cell, with the stress corrected for the finite cutoff.", "caveats": ["Holding 4f in the core can leave false steps in formation energy against La and Lu, which keep it in the valence. We haven't measured them in optB88-vdW. A frozen 4f shell overstates the lanthanides' contraction. In our r²SCAN tests against measured cells, insulators' volumes were typically 2% too large with Pr or Nd and 1 to 2% too small with Dy to Tm, against 0.5% too large with Y, La or Lu.", "Our PAW files hold the 4f electrons of Dy in the core, as those of a trivalent ion, so its 4f moments and levels are left out unless a method treats that shell by name."]}, "notes": ["Dy is calculated as trivalent, with its 4f electrons held in the core, so their moment and levels are left out.", "Holding 4f in the core can leave false steps in formation energy against La and Lu, which keep it in the valence. We haven't measured them in optB88-vdW. A frozen 4f shell overstates the lanthanides' contraction. In our r²SCAN tests against measured cells, insulators' volumes were typically 2% too large with Pr or Nd and 1 to 2% too small with Dy to Tm, against 0.5% too large with Y, La or Lu."], "values": {"volume_Å3_per_atom": 31.4, "density_g_per_cm3": 5.68, "formation_energy_eV_per_atom": -1.434, "band_gap_eV": 2.01, "least_direct_gap_eV": 2.01, "magnetic_order_without_4f_moments": "none"}, "structure": {"cell": {"a": 4.267, "b": 15.888, "c": 11.116}, "sites": [["Cs", "4c", 0, 0.2564, 0.25], ["Dy", "4a", 0, 0, 0], ["Cd", "4c", 0, 0.5431, 0.25], ["Se", "4c", 0, 0.9393, 0.25], ["Se", "8f", 0, 0.3784, 0.543]], "relaxed_in": "optB88-vdW", "starting_structure": "a measured one from the Crystallography Open Database", "before_relaxation": {"space_group": "Cmcm", "cell": {"a": 4.242, "b": 15.827, "c": 11.083}, "sites": [["Cs", "4c", 0, 0.2574, 0.25], ["Dy", "4a", 0, 0, 0], ["Cd", "4c", 0, 0.5417, 0.25], ["Se", "4c", 0, 0.9402, 0.25], ["Se", "8f", 0, 0.3798, 0.5453]]}}, "measured": ["Measured at 153 K: a = 4.242 Å, b = 15.827 Å and c = 11.083 Å (Mitchell et al., Inorganic Chemistry, 2003; COD 4313794). The relaxed volume is 1.3% larger. In the measured cell, the relaxed fractional coordinates put every atom within 0.04 Å of its measured place."], "notes_on_the_results": {"notes": ["Relaxed CsDyCdSe₃: space group Cmcm, 12 atoms in the primitive cell, 31.40 Å³ per atom, 5.68 g/cm³", "Neighbours: Cs has 8 Se (2 at 3.60, 2 at 3.79 and 4 at 3.80 Å). Dy has 6 Se (4 at 2.92 and 2 at 2.94 Å) [DySe₆ octahedron, angles 86 to 94°]. Cd has 4 Se (2 at 2.62 and 2 at 2.70 Å) [CdSe₄ tetrahedron, angles 105 to 123°]. Se1 has 2 Cd at 2.70 Å, 2 Dy at 2.94 Å and 2 Cs at 3.60 Å. Se2 has 1 Cd at 2.62 Å, 2 Dy at 2.92 Å and 3 Cs (1 at 3.79 and 2 at 3.80 Å). The shortest Dy–Cd distance is 3.57 Å.", "Formation energy: −1.434 eV per atom, from bcc Cs (space group Im-3m), hcp Dy (space group P6_3/mmc), hcp Cd (space group P6_3/mmc) and trigonal Se (space group P3_121).", "Magnetism: no moments survive from a start with parallel spins. Dy's 4f moment is left out, since its 4f electrons are held in the core.", "Band gap (optB88-vdW): 2.01 eV, direct, at Γ."]}, "run_times": {"this_calculation": ["VASP, optB88-vdW single point, 2 runs (12 atoms): 72 s (20 k-points, spin-polarised, light settings) and 96 s (81 k-points) on 16 vCPUs (Intel Xeon).", "The learned potential PET-OMat, finite-difference Hessian to precondition DFT's relaxation (12 atoms): 9 s on 4 vCPUs (Intel Xeon).", "VASP, optB88-vdW relaxation (12 atoms, 20 k-points, 4 steps): 5.2 min on 16 vCPUs (Intel Xeon).", "VASP, optB88-vdW single point with band energies (12 atoms, 24 k-points, bands at 53 k-points): 1.8 min on 16 vCPUs (Intel Xeon).", "Together these used 2.6 vCPU-hours."]}}